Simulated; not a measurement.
{"formula": "AuGe5Se4", "space_group": "I4/mmm", "property": "optical response and colour of a metal", "method": {"name": "r²SCAN", "program": "dft", "known_error": "In our tests on 21 metals, its reflectance near 633 nm missed the measured one by 4 percentage points in the median, but by 19 to 28 in copper, TiN and AuAl₂, and in an earlier test by 38 in VN."}, "notes": ["The spectrum is that of independent particles, without local fields or spin–orbit coupling. The free electrons' damping isn't calculated, but taken as 0.1 eV. The transitions between bands are smeared by 0.1 eV, and their lifetimes, which would smooth peaks and dips, are left out.", "A reflectance is a flat surface's at normal incidence, and the colour is that of its mirror reflection in daylight. They and ε are means over polarisations. The film is free-standing and has that mean ε, and the sunlight is AM1.5G. The sphere is far smaller than the wavelength, and a value for a range is a mean over photon energy. The dip is the lowest clear local minimum from 390 to 750 nm, and its place is only rough.", "The lowest plasmon is taken as the first energy at which ε₁ rises through zero with an ε₂ under 2, or under 5 if that zero is sharp. The strongest peak of energy loss can lie far higher."], "values": {"unscreened_plasma_energy_of_free_electrons_eV": 4.71, "least_unscreened_plasma_energy_over_polarisations_eV": 4.45, "polarisation_of_plasmon_and_onset": "along c", "lowest_plasmon_eV": 7.79, "interband_onset_eV": null, "reflectance_percent": {"450 nm": 68, "550 nm": 73, "633 nm": 70, "650 nm": 69}, "permittivity_at_633_nm": {"ε1": -4.8, "ε2": 48}, "dip_in_reflectance": {"wavelength_nm": 450, "reflectance_percent": 68}, "interband_ε2": {"0.5 eV": 23, "0.75 eV": 35, "1 eV": 41, "1.25 eV": 54, "1.5 eV": 50, "2 eV": 48, "3 eV": 19, "5 eV": 3.6}, "plasmonic_quality_−ε1/ε2_at_633_nm": 0.1, "colour_CIELAB": {"L*": 88, "a*": -2, "b*": 3, "C*": 3}, "sunlight_absorbed_by_an_opaque_piece_percent": 33, "daylight_through_a_10_nm_film_percent": 9, "width_of_hyperbolic_range_eV": 0.0, "absorption_of_a_small_sphere_in_water_um2_per_um3": {"400 to 700 nm": 8.2, "700 to 1350 nm": 2.4}, "mean_interband_ε2_from_800_to_2500_nm": 42}, "structure": {"cell": {"a": 3.918, "c": 27.746}, "sites": [["Au", "2a", 0, 0, 0], ["Ge", "2b", 0, 0, 0.5], ["Ge", "4e", 0, 0, 0.0956], ["Ge", "4e", 0, 0, 0.2999], ["Se", "4e", 0, 0, 0.1989], ["Se", "4e", 0, 0, 0.3982]], "relaxed_in": "r²SCAN", "starting_structure": "a calculated one from the Alexandria database"}, "ground_state": {"method": "r²SCAN", "program": "dft", "energy_above_hull_meV_per_atom": 125, "magnetic_order": "none"}, "notes_on_the_results": {"notes": ["The free electrons' plasma energy is 4.71 eV (4.5 across c and 5.2 along c). The plasmon is given for light polarised along c, where the crystal conducts best. That polarisation's ε₁ first rises through zero at 0.69 eV, but with an ε₂ of 48 that is too damped to count as a plasmon. The lowest zero that is sharp, or has little loss, is the plasmon at 7.79 eV. By axis, the lowest plasmons are: none under 8 eV (a zero at 0.59 eV is too damped) across c and 7.79 eV (a zero at 0.69 eV is too damped) along c.", "Up to 8 eV, the mean ε₂ of the transitions between bands has a local peak of 54 at 1.3 eV. For light polarised along c, the ε₂ of the transitions between bands is already over 1 at 0.3 eV, the lowest energy that is looked at, so no onset is given. A clear window, in which it stays under 1 just above the plasmon, is looked for only where the plasmon lies under 5 eV.", "At 633 nm, by axis, ε is 3.7 + 54i across c and −22 + 36i along c. Depending on the polarisation, it reflects 67% across c and 74% along c, a contrast of 7 points.", "The absorption of a small sphere of it in water has no strong, clear peak between 0.5 and 5 eV, but rises to 107 μm² per μm³ by 5 eV. The sphere's plasmon needs ε₁ near −3.5 and a small ε₂.", "From 1.32 eV to 2.00 eV, ε₁ is negative for one polarisation and positive for another, and that is the widest of several such stretches. But to count as hyperbolic it has to be larger in size than ε₂ in both, and no such range is 0.05 eV wide. Within that stretch it comes nearest at 1.66 eV, where ε is 16 + 48i across c and −18 + 55i along c."]}, "run_times": {"this_property": ["r²SCAN single point with independent-particle optics (10 atoms, 288 k-points, 139 bands, k·p interpolation between the k-points): 2.1 min on 4 vCPUs (AMD EPYC)."]}}